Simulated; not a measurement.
{"property": "migration barrier, by several methods", "host": "SnO2", "host_structure": "rutile", "defect": "interstitial Cl", "charge": 1, "unpaired_electrons": 0, "definition": "The highest point of the lowest path that was found on which the guest can travel without end in at least one direction, counted from the defect's lowest form (a form is a relaxed local minimum), at a fixed charge and spin. As for diffusion in equilibrium, the path needn't pass through that form, though a guest that starts there has to get out of it first. The guest may take a host atom's site while that atom stays beside it (within 3.3 Å for the lowest form, unless the path has a lower one, and about 4.7 Å on the way, or 0.3 Å more in the larger cell). It leaves out the energy to form the defect, and any trapping at others. That path is r²SCAN's, for travel along [0 0 1]. A rough first look in r²SCAN tried the charges +1 and −1. This one was taken as the lowest of those over part of the gap. It needn't be the stable one at a given Fermi level.", "in_every_method": "The structures are r²SCAN's, in fixed supercells on the host's r²SCAN lattice, and the other methods' values are at those. A method shares the doubts of those that it builds on. There is no zero-point, thermal or spin–orbit term, and the two functionals have no added dispersion term. The values are for supercells with no spin polarisation, and a state with opposite moments on two parts of the defect can be lower. A charged cell has a uniform background, and no correction, which would nearly cancel in a barrier.", "check_against_measurements": "The only measured barriers of interstitials in oxides were of H, Li and He in TiO₂, SnO₂ and In₂O₃. The methods agreed far better with each other than with those. The search can miss a lower form or path, which no later method would mend, and a measured barrier can include trapping or be along a harder direction.", "methods": [{"method": "r²SCAN", "program": "dft", "how": "Plane-wave PAW DFT, on the host's r²SCAN lattice, with the supercell fixed and all atoms free. Forms were relaxed from many starts and joined by climbing-image elastic bands, in r²SCAN at 420 eV, in 72 sites with one mean-value k-point. The search then went on from its low forms and hops in 270 sites with one mean-value k-point. In all it took 123 relaxations and 95 bands in r²SCAN. r²SCAN's barrier is from single points on the deciding structures, at 520 eV with 2×2×2 k-points. Those runs were made earlier, and aren't among the times below.", "known_error": "It missed 5 measured barriers in oxides by 0.42 eV on average (at worst 1.16 too low).", "barrier_eV": 0.65}, {"method": "HSE06", "program": "dft", "how": "r²SCAN's value, plus the change from r²SCAN to HSE06 in self-consistent single points, in 72 sites at 520 eV with one mean-value k-point.", "known_error": "It missed 5 measured barriers in oxides by 0.44 eV on average (at worst 1.17 too low).", "barrier_eV": 0.75}, {"method": "RPA+ on r²SCAN's orbitals", "program": "dft", "how": "r²SCAN's value, plus the change from r²SCAN to exact exchange with random-phase correlation and a local short-range correction, evaluated once on r²SCAN's orbitals. That is for the whole cell of 72 sites at 500 eV, without the cores' correlation, at the one k-point (½, ½, 0).", "known_error": "It missed 5 measured barriers in oxides by 0.47 eV on average (at worst 1.16 too low). Another k-point moved its change by up to 0.24 eV in a test with a small gap, and by 0.03 or less in four others.", "barrier_eV": 0.79, "each_run_with_its_scf": ["14.6 minutes on 32 vCPUs, with 19 GiB", "20.3 minutes on 32 vCPUs, with 19 GiB"]}, {"method": "RPA+ on HSE06's orbitals", "program": "dft", "how": "HSE06's value, plus the change from HSE06 to exact exchange with random-phase correlation and a local short-range correction, evaluated once on HSE06's orbitals. That is for the whole cell of 72 sites at 500 eV, without the cores' correlation, at the one k-point (½, ½, 0).", "known_error": "It missed 5 measured barriers in oxides by 0.47 eV on average (at worst 1.16 too low). Other k-points moved its change by up to 0.05 eV in five hops in Si and Ge.", "barrier_eV": 0.77, "each_run_with_its_scf": ["17.3 minutes on 32 vCPUs, with 28 GiB", "17.5 minutes on 32 vCPUs, with 28 GiB"]}, {"method": "CCSD(T) embedded in RPA+", "program": "dft", "how": "The value in RPA+ on HSE06's orbitals, plus the change when coupled cluster with singles, doubles and perturbative triples replaces it for 80 electrons on and around 1 Cl, 3 O and 5 Sn, in the same cell and at the same k-point. It keeps about 8 to 11 virtual natural orbitals for each occupied one, with an MP2 correction for more. The rest of the crystal stays in RPA+.", "known_error": "It missed 5 measured barriers in oxides by 0.46 eV on average (at worst 1.13 too low). A larger region or more virtual orbitals moved it by up to 0.03 eV in five simple closed-shell hops.", "barrier_eV": 0.8, "each_run_with_its_scf_and_rpa": ["93.8 minutes on 60 vCPUs, with 46 GiB", "78.8 minutes on 60 vCPUs, with 48 GiB"]}], "warnings_in_those_runs": {"correlation_precision": "With these settings, the correlated method runs partly below double precision."}, "structures": {"about": "r²SCAN's places in the smaller cell, in Å, of the atoms near the change, at the minimum and then at the saddle, where like atoms are paired by nearness. The saddle needn't lie beside the minimum, so the arrows needn't show a single hop, and an atom's periodic image may be nearer to the guest than the place that is shown. A star marks CCSD(T)'s region.", "unit_cell_ang": [[4.76, 0.0, 0.0], [0.0, 4.76, 0.0], [0.0, 0.0, 3.2]], "supercell_ang": [[9.52, 0.0, 0.0], [0.0, 9.52, 0.0], [4.76, 4.76, 9.601]], "atoms": ["Cl* 0.00 0.00 0.00 → -0.62 -1.20 -0.56", "O* 1.83 -0.27 1.97 → -0.28 0.36 0.05", "O* 2.58 -1.18 1.10 → 2.05 -0.64 1.63", "Sn* 1.23 -2.02 -0.16 → 1.51 -1.73 0.07", "Sn* 1.02 -1.64 3.24 → 1.08 -1.60 3.19", "Sn* -1.41 0.94 1.72 → -1.38 0.94 1.66", "Sn* 3.57 0.86 1.58 → 3.50 0.83 1.59", "Sn* -1.40 0.91 -1.76 → -1.42 1.04 -1.70", "O* 0.14 -2.55 -1.72 → 0.34 -2.83 -1.70", "O -2.20 1.69 -0.03 → -2.28 1.77 -0.01", "O 2.59 -3.38 -0.09 → 2.74 -3.18 -0.02", "O 0.12 2.32 1.61 → 0.14 2.32 1.60", "O 2.66 1.83 3.19 → 2.56 1.73 3.17", "O -2.68 -0.67 -1.64 → -2.87 -0.49 -1.63", "O 4.58 0.01 -0.04 → 4.33 -0.18 -0.01", "O -0.44 -0.12 3.21 → -0.39 -0.11 3.14", "O -2.16 -3.03 -0.03 → -2.27 -3.15 -0.06", "O 0.22 -2.52 1.56 → 0.33 -2.61 1.59", "O 0.10 2.31 -1.63 → 0.14 2.34 -1.65", "O 2.54 -3.05 3.15 → 2.60 -3.03 3.17", "O 4.99 -2.53 1.56 → 4.96 -2.52 1.58", "O 2.11 -0.81 -1.65 → 2.05 -0.72 -1.60", "O 2.00 -0.66 4.78 → 1.97 -0.63 4.75", "O -0.35 -0.08 -3.23 → -0.39 -0.08 -3.17", "O 4.43 -0.12 3.16 → 4.42 -0.11 3.17", "O 2.55 1.68 -0.01 → 2.55 1.71 -0.03", "O -2.70 -0.64 1.58 → -2.71 -0.64 1.53", "Sn 3.54 -4.00 1.58 → 3.56 -4.04 1.62", "Sn -3.63 -1.57 -0.03 → -3.69 -1.60 -0.04", "Sn 1.12 3.18 -0.03 → 1.12 3.18 -0.02", "Sn -1.30 -4.01 -1.65 → -1.28 -4.09 -1.66", "Sn 1.11 -1.57 -3.26 → 1.07 -1.61 -3.21"]}, "run_times": ["r²SCAN single point, in the DFT code, 2 runs (73 atoms): 6 to 9 s each on 16 vCPUs (AMD EPYC).", "HSE06 single point, in the DFT code, 2 runs (73 atoms): 21 to 22 s each on 16 vCPUs (AMD EPYC).", "RPA+ single point on r²SCAN's orbitals, in the DFT code, 2 runs (73 atoms): 876 to 1,220 s each on 32 vCPUs (AMD EPYC).", "RPA+ single point on HSE06's orbitals, in the DFT code, 2 runs (73 atoms): 1,037 to 1,053 s each on 32 vCPUs (AMD EPYC).", "CCSD(T) within RPA+ single point on HSE06's orbitals, in the DFT code, 2 runs (73 atoms): 4,729 to 5,627 s each on 60 vCPUs (Intel Xeon)."]}